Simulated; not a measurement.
{"formula": "AgMgRhCl6", "space_group": "P-31c", "property": "electric field gradients and quadrupole couplings", "method": {"name": "r²SCAN", "program": "dft", "known_error": "In our tests on 74 crystals, 83 quadrupole couplings of various elements lay typically 10% from the measured ones, and within 25% four times in five, though small ones can be far off."}, "notes": ["The gradients are for atoms at rest. Vzz is the tensor's principal value of largest size. A coupling is the size of eQVzz/h, for the isotope's tabulated quadrupole moment Q (Stone, IAEA, INDC(NDS)-0833, 2021).", "The remaining notes are on the crystal's structure and ground state.", "r²SCAN puts Cu's and Ag's filled d levels too high, so such a compound's gap is typically 1 to 2 eV too narrow, and can close."], "values": {"sites": {"Ag": {"Vzz_1e21_V_per_m2": -2.28, "asymmetry": 0.0}, "Mg": {"Vzz_1e21_V_per_m2": 0.3, "asymmetry": 0.0, "isotope": "25Mg", "quadrupole_coupling_size_MHz": 1.44, "highest_NQR_line_MHz": 0.432}, "Rh": {"Vzz_1e21_V_per_m2": -0.147, "asymmetry": 0.0}, "Cl": {"Vzz_1e21_V_per_m2": 17.6, "asymmetry": 0.7, "Vzz_axis": "towards a neighbouring Rh", "isotope": "35Cl", "quadrupole_coupling_size_MHz": 34.7, "highest_NQR_line_MHz": 18.7}}}, "structure": {"cell": {"a": 6.225, "c": 11.867}, "sites": [["Ag", "2b", 0, 0, 0], ["Mg", "2c", "1/3", "2/3", 0.25], ["Rh", "2d", "2/3", "1/3", 0.25], ["Cl", "12i", 0.0168, 0.3652, 0.6352]], "relaxed_in": "r²SCAN", "starting_structure": "a calculated one from the Alexandria database"}, "ground_state": {"method": "r²SCAN", "program": "dft", "energy_above_hull_meV_per_atom": 10, "magnetic_order": "none"}, "notes_on_the_results": {"notes": ["By Löwdin's projections, Cl's p orbital along the axis of Vzz holds 1.64 electrons, and the two across it 1.94 each on average. These counts move charge from anions to cations, so they compare only between sites with like neighbours, and to about 0.03 electron. In our tests such counts followed large changes of a gradient, but not always those of about 10%."]}, "run_times": {"this_property": ["r²SCAN single point with electric field gradients (18 atoms, 144 k-points): 33 s on 4 vCPUs (Intel Xeon).", "r²SCAN single point (18 atoms, 144 k-points): 47 s on 4 vCPUs (Intel Xeon).", "Together these used 5.3 vCPU-minutes."]}}